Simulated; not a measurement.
{"property": "capture of carriers at a defect's level", "host": "In₀.₅Ga₀.₅As, with In and Ga in alternate (001) planes (the real alloy is mostly random)", "formula": "InGaAs2", "space_group": "P-4m2", "defect": "Pd on a site of Ga", "symbol": "Pd_Ga", "level": "(+1/0)", "series": ["Capture at the levels of Pd_Ga in In₀.₅Ga₀.₅As, with In and Ga in alternate (001) planes (the real alloy is mostly random)", "Capture at the (+1/0) level of Pd_Ga in In₀.₅Ga₀.₅As, with In and Ga in alternate (001) planes (the real alloy is mostly random), alone and with a neighbouring defect", "Capture at the (+1/0) level of defects on a site of Ga in In₀.₅Ga₀.₅As, with In and Ga in alternate (001) planes (the real alloy is mostly random)", "Capture at the (+1/0) level of Pd on a cation's site, in several hosts"], "method": "Every value is calculated by DFT, and not measured, in our plane-wave PAW DFT code. Each is under its method's name: the screened hybrid HSE06; DD-r²SCAN, which is r²SCAN with a share of 1/ε∞ = 0.086 of unscreened exact exchange; the middle-range hybrid HISS; or plain r²SCAN, whose gap is too narrow. The cell has 216 sites, on r²SCAN's lattice, with one mean-value k-point and smooth cutoffs centred on 360 eV (HSE06 and HISS) and 390 eV (DD-r²SCAN and r²SCAN). The defect's runs and the band edges take large frozen cores for As. Each charge's start came from a search of many sites, shapes and spins in r²SCAN and HSE06. HSE06 relaxed those starts. To find two states that a downhill path joins, one charge's structure is then given the other charge and relaxed. Each method relaxed both states at those spins, and followed each along the line through the minima, with closed shells kept unpolarised. Lower electronic states were searched for at both minima's structures, and not at the other points. The points take a looser SCF tolerance than the default, which moved a test's energy by under 0.2 meV. Where the carrier leaves its orbital on the defect, the difference of the two curves is extended as a straight line. Levels have Kumagai and Oba's correction (Phys. Rev. B 89, 195205), and count from that method's own band edges. The ions beyond the cell are added, as a second vibration that a point charge displaces, to the relaxation energies, Huang–Rhys factors, light, barriers and cross-sections. Cross-sections follow Alkauskas, Yan and Van de Walle (Phys. Rev. B 90, 075202), on each method's anharmonic curves. All take HSE06's electron–phonon coupling with the bands within 26 meV of the edge, uncorrected for the cell's charge, and a point charge's Sommerfeld factor at HSE06's harmonic mean mass. That analysis is by our own code. There is no spin–orbit coupling, dispersion term, vibrational entropy or narrowing of the gap by vibrations.", "lab_check": {"result": "This kind missed most of the marks that were set before it was compared with measurements. Only its levels passed. The figures are HSE06's, mostly for Si, Ge and GaN, and no gate oxide or silicon nitride was checked.", "levels": "Passed in HSE06 and DD-r²SCAN, and missed in the other two. 55 of 57 were found, and missed by 0.13 eV on average (10% of the gap), and by up to 0.67. DD-r²SCAN's missed by 0.13, HISS's by 0.18 and r²SCAN's by 0.28. Differences within a host missed by 0.14 eV, which is 90% of their mean size, though those over 0.2 eV had the right sign in 93% of pairs. The only three in oxides (Ga₂O₃ and ZnO) were all about 0.4 eV too shallow (34 to 71% of their depth). HSE06's gaps of GaN and AlN are 8% too narrow, and the other hybrids' 5 to 16% too wide. Oxides' gaps may be further off.", "relaxation_energies": "Missed. 20 were too large by 0.17 eV on average (53% of the measured mean), as an offset and not a factor, and the other hybrids' were larger still. In GaN about 0.07 eV of that comes from how the measured ones are defined. Changes within a host were good to 28%, and those over 0.1 eV had the right sign in 96% of pairs. Ten phonon energies were 37% too low, largely as they leave out the ions beyond the cell.", "light": "Missed. All 16 energies were too low, by 0.45 eV on average (17%; DD-r²SCAN's missed by 12% and HISS's by 11%) and by up to 1.3 in ZnO, though changes over 0.2 eV within a host all had the right sign. Ten widths in GaN were within 11% on average, but their order was unreliable.", "cross_sections": "Missed badly. 30 of 44 got a value. The 16 that release under three times their relaxation energy were off by a median factor of 10, and by up to 10⁵. The other 14 were off by a median factor of about 6,000, and by up to 10¹⁰ or more, nearly all too low, as were all 7 at attractive centres.", "barriers": "Missed. The cross-sections' own had a value for only 11, which missed by 0.02 eV on average, or as much as their size. Of the 16 classical barriers on the curves, 8 were under 0.1 eV, and the rest were 0.12 to 2.3 eV. So a high barrier or a small cross-section here doesn't show that the real capture is slow."}, "known_error": "A random sample, of 69 levels of 25 defects, was repeated in HSE06 in a cell about twice as large, at one k-point. In gaps over 2 eV the levels moved by 0.3% of the gap on average, the relaxation energies by 1.5% of their mean and the barriers by 5% of theirs. In narrower gaps those were 1.3%, 7% and 27%, the last mostly in a few cases. Cross-sections typically moved under twofold, but at worst by over 10⁵ (in Ge). By the later, fuller set of those repeats, about one in nine distances between the minima, and one in seven Huang–Rhys factors, moved by 10% or more. Searching 26 crossings in all coordinates changed their barriers by about 20% of their mean, and lowered 5 by over 0.1 eV. In a small cell, VASP's HSE06 repeated 172 sums of the two relaxation energies to 0.3% of their mean in the wider gaps, and to 0.5% in the narrower. In one more it ended in another electronic state, and was 55% higher. A barrier that rests on an extended curve is rough. Searching 47 defects again, with three times the random moves, found a state that was over 0.1 eV lower at 5 of their 154 stable charges (3%), all in oxides.", "definitions": "Q is the mass-weighted distance along the straight line from the higher charge's minimum (x = 0) to the lower's (x = 1). A charge's relaxation energy is its energy at the other's structure above its own minimum. Its phonon energy is from the cell's curvature along Q about that minimum, and its Huang–Rhys factor counts the phonons in its relaxation. A barrier on the curves is the least classical energy at which the two states meet, with the carrier at its band's edge. Tunnelling or a crossing off the line can make a real activation energy far lower, and a repulsive centre's field adds to it. Marcus's is (released − λ)²/4λ, for the mean relaxation energy λ, where the two are within twofold. A capture is inverted if it releases more than the final charge's relaxation energy. Light's energies are vertical ones, between the level and that band's edge. They're given where they lie in the gap and both charges keep the carrier on the defect, and don't show that it glows. A width is at half height, for a Gaussian. It takes one vibration along the line for all those in the cell, and so is narrower than they would give wherever soft and stiff ones both take part. A cross-section is for direct capture by many phonons alone, into one final structure, and is the coefficient over √(3kT/m), with the density-of-states mass. It leaves out capture through excited or hydrogen-like states, other vibrations, Auger capture and light, so a real one can be far larger. The carrier is taken to be in its band, though many oxides trap holes by themselves. A host's atom between the sites, with an empty site beside it, has sometimes just swung aside by about 1 Å, with its bonds whole. A small v is a vacancy.", "notes_with_values_in_HSE06_unless_they_name_another_method": ["Some of these results are doubtful; see the notes after them."], "band_gap_eV": {"HSE06": 0.63, "DD-r²SCAN": 0.65, "HISS": 0.95, "r²SCAN": 0.3}, "level_above_valence_band_eV": {"HSE06": 0.05, "DD-r²SCAN": 0.1, "HISS": 0.04, "r²SCAN": 0.04}, "distance_between_the_minima_u½Å": {"HSE06": 1.37, "DD-r²SCAN": 1.2, "HISS": 1.4, "r²SCAN": 1.12}, "longest_move_of_an_atom_Å": {"HSE06": 0.05, "DD-r²SCAN": 0.04, "HISS": 0.05, "r²SCAN": 0.04}, "part_of_each_relaxation_energy_from_ions_beyond_the_cell_eV": 0.02, "states": [{"charge": 1, "net_spin_μB": 0, "structure_in_HSE06": "One Pd lies on a 4-fold site of Ga, with 4 As at 2.40 to 2.48 Å.", "relaxation_energy_eV": {"HSE06": 0.05, "DD-r²SCAN": 0.05, "HISS": 0.06, "r²SCAN": 0.04}, "phonon_energy_meV": {"HSE06": 12, "DD-r²SCAN": 13, "HISS": 14, "r²SCAN": 12}, "Huang_Rhys_factor": {"HSE06": 3.3, "DD-r²SCAN": 2.7, "HISS": 3.7, "r²SCAN": 2.3}}, {"charge": 0, "net_spin_μB": 1, "structure_in_HSE06": "One Pd lies on a 4-fold site of Ga, with 4 As at 2.42 to 2.50 Å.", "relaxation_energy_eV": {"HSE06": 0.06, "DD-r²SCAN": 0.05, "HISS": 0.07, "r²SCAN": 0.04}, "phonon_energy_meV": {"HSE06": 14, "DD-r²SCAN": 14, "HISS": 15, "r²SCAN": 13}, "Huang_Rhys_factor": {"HSE06": 3.6, "DD-r²SCAN": 2.9, "HISS": 4.0, "r²SCAN": 2.4}}], "electron_capture": {"reaction": "Pd_Ga(+1) + e⁻ → Pd_Ga(0)", "centre": "attractive", "energy_released_eV": {"HSE06": 0.58, "DD-r²SCAN": 0.55, "HISS": 0.91, "r²SCAN": 0.26}, "barrier_rests_on_an_extended_curve_in": "HSE06, DD-r²SCAN, HISS and r²SCAN", "barrier_on_the_curves_eV": {"HSE06": 0.76, "DD-r²SCAN": 0.79, "HISS": 1.55, "r²SCAN": 0.22}, "Marcus's_barrier_eV": {"HSE06": 1.24, "DD-r²SCAN": 1.31, "HISS": "over 2.5", "r²SCAN": 0.31}, "emitted_light_eV": {"HSE06": 0.52, "DD-r²SCAN": 0.5, "HISS": 0.84, "r²SCAN": 0.22}, "its_width_at_0_K_eV": {"HSE06": 0.08, "DD-r²SCAN": 0.08, "HISS": 0.09, "r²SCAN": 0.07}, "absorbed_light_that_frees_the_carrier_eV": {"HSE06": 0.63, "DD-r²SCAN": 0.59}, "doubts_on_the_cross_section": "In HSE06 the capture releases over three times its relaxation energy, where one vibration gives far too little, and other routes usually take over. The coupling along the line is very weak, as it is where symmetry forbids it, so other vibrations, or a band just past the edge, may carry the capture. An attractive centre often captures much faster through its hydrogen-like states.", "direct_multiphonon_cross_section_at_300_K_cm²": {"HSE06": "under 1e-24", "DD-r²SCAN": "under 1e-24", "HISS": "under 1e-24", "r²SCAN": 2e-21}, "in_HSE06": {"coupling_eV_per_u½Å": 0.0001, "coupling_taken_at": "Pd_Ga(0)", "Sommerfeld_factor_at_300_K": 2.6}}, "hole_capture": {"reaction": "Pd_Ga(0) + h⁺ → Pd_Ga(+1)", "centre": "neutral", "energy_released_eV": {"HSE06": 0.05, "DD-r²SCAN": 0.1, "HISS": 0.04, "r²SCAN": 0.04}, "barrier_on_the_curves_eV": {"HSE06": 0.0, "DD-r²SCAN": 0.02, "HISS": 0.0, "r²SCAN": 0.0}, "Marcus's_barrier_eV": {"HSE06": 0.0, "DD-r²SCAN": 0.02, "HISS": 0.0, "r²SCAN": 0.0}, "emitted_light_eV": {"DD-r²SCAN": 0.06}, "absorbed_light_that_frees_the_carrier_eV": {"HSE06": 0.11, "DD-r²SCAN": 0.15, "HISS": 0.11, "r²SCAN": 0.08}, "direct_multiphonon_cross_section_at_300_K_cm²": {"HSE06": 2.2e-14, "DD-r²SCAN": 1.7e-14, "HISS": 1.2e-14, "r²SCAN": 2e-14}, "its_range_among_the_hybrids_in_decades": 0.3, "in_HSE06": {"coupling_eV_per_u½Å": 0.02, "coupling_taken_at": "Pd_Ga(+1)", "Sommerfeld_factor_at_300_K": 1.0, "coefficient_at_300_K_cm³_per_s": 3.9e-07, "cross_section_cm²": {"150 K": 4e-14, "450 K": 1.6e-14}, "its_activation_energy_near_300_K_eV": -0.02}}, "agreement_between_methods": {"the_level_lies": {"in the gap's lower half": "HSE06, DD-r²SCAN, HISS and r²SCAN"}, "the_lower_barrier_on_the_curves_is": {"the hole's": "HSE06, DD-r²SCAN, HISS and r²SCAN"}, "the_electron's_capture_is": {"inverted": "HSE06, DD-r²SCAN, HISS and r²SCAN"}, "the_hole's_capture_is": {"inverted": "HSE06 and DD-r²SCAN", "not inverted": "HISS and r²SCAN"}, "range_of_λ_among_the_hybrids_as_percent_of_its_mean": 32}, "atoms_in_HSE06": {"orbital_that_takes_the_carrier": "By Löwdin's projections at x = 0.5 and one k-point, which can make like atoms differ, it has 13% on As3 (mostly p), 13% on As4 (mostly p) and 13% on Pd1 (mostly d), and 18% on the half of the atoms that is furthest from the defect.", "bonds_and_near_distances_that_change_most_Å_from_+1_to_0": ["As3–Ga1 2.511 → 2.476", "Ga2–As4 2.511 → 2.476", "As1–In2 2.671 → 2.647", "As1–In1 2.671 → 2.648", "In4–As2 2.660 → 2.637", "As2–In3 2.659 → 2.637"], "columns": "atom | place at x = 0, in Å from the defect's middle | move to x = 1, in Å | moments at x = 0 and 1, in μB | Bader charges likewise", "nearest_atoms": ["Pd1 | 0.00 0.00 0.00 | 0.00 0.00 0.01 | 0.00 0.25 | -0.14 -0.12", "As1 | 0.00 -2.20 0.97 | 0.00 -0.01 0.02 | 0.00 0.03 | -0.58 -0.59", "As2 | 0.00 2.21 0.99 | 0.00 0.01 0.01 | 0.00 0.04 | -0.62 -0.63", "As3 | -2.00 0.01 -1.46 | -0.04 0.00 0.03 | 0.00 0.14 | -0.51 -0.56", "As4 | 2.00 0.01 -1.46 | 0.04 0.00 0.03 | 0.00 0.14 | -0.51 -0.56", "In1 | -2.04 -2.07 2.69 | 0.00 0.00 -0.02 | 0.00 0.01 | 0.81 0.82", "In2 | 2.04 -2.07 2.69 | 0.00 0.00 -0.02 | 0.00 0.01 | 0.81 0.82", "In3 | -2.04 2.11 2.70 | 0.00 0.00 -0.02 | 0.00 0.01 | 0.82 0.82", "In4 | 2.04 2.10 2.70 | 0.00 0.00 -0.02 | 0.00 0.01 | 0.82 0.82", "Ga1 | -4.16 0.01 -0.17 | -0.03 0.00 -0.03 | 0.00 0.03 | 0.80 0.81", "Ga2 | 4.16 0.01 -0.17 | 0.03 0.00 -0.03 | 0.00 0.03 | 0.80 0.80"]}, "curves_in_HSE06": {"columns": "x | Q in u½Å | the cell's energy in eV above its own minimum, of Pd_Ga(+1) | of Pd_Ga(0). Brackets mark a point that the curve leaves out, as one charge's electrons are changing their state there or before it, and a dash one that wasn't obtained.", "points": ["-8.77 | -12.02 | 2.586 | –", "-6.38 | -8.74 | 1.392 | (1.928)", "-4.16 | -5.70 | 0.599 | 1.050", "-2.02 | -2.77 | 0.141 | 0.366", "0.00 | 0.00 | 0.000 | 0.041", "0.25 | 0.34 | 0.002 | 0.023", "0.50 | 0.68 | 0.008 | 0.010", "0.75 | 1.03 | 0.019 | 0.003", "1.00 | 1.37 | 0.034 | 0.000", "2.85 | 3.90 | (0.269) | 0.140", "4.83 | 6.61 | (0.752) | 0.589", "7.00 | 9.58 | (1.564) | 1.377", "9.34 | 12.80 | – | 2.653"]}, "repeats": {"HSE06_in_64_sites_at_one_k_point": {"level_above_valence_band_eV": 0.13, "distance_u½Å": 1.3, "relaxation_energies_eV": [0.07, 0.07], "barriers_eV": {"electron": 0.47, "hole": 0.02}}, "HSE06_in_408_sites_at_one_k_point": {"level_above_valence_band_eV": -0.02, "distance_u½Å": 1.88, "relaxation_energies_eV": [0.06, 0.07], "barriers_eV": {"hole": 0.03}, "cross_sections_at_300_K_cm²": {"electron": "under 1e-24"}}}, "host_crystal": {"primitive_cell_Å": ["4.1530 0.0000 0.0000", "0.0000 4.1530 0.0000", "0.0000 0.0000 5.9224"], "supercell_matrix": [[3, -3, 0], [3, 3, 0], [0, 0, 3]], "nearest_image_Å": 17.6, "means_over_directions_in_HSE06": {"optical_permittivity": 11.64, "static_permittivity": 14.2, "mean_longitudinal_optical_phonon_meV": 32}, "masses_of_one_band_and_valley_in_HSE06": {"electron": {"density_of_states": 0.037, "harmonic_mean": 0.037}, "hole": {"density_of_states": 0.45, "harmonic_mean": 0.088}}}, "notes_on_the_results": {"notes_with_values_in_HSE06_unless_they_name_another_method": ["In this host bonds that should be equal can come out slightly unequal. "]}, "run_times": ["HSE06 relaxation and search for lower electronic states in our DFT code, 3 runs (216 atoms): 40 to 48 s each on one H100.", "HSE06 in our DFT code: both charges' relaxations, the points of both curves, and the searches for lower electronic states, 3 runs (64 to 408 atoms): 83 to 1,289 s each on one H100.", "HSE06 relaxation of the perfect supercell, and band edges in the primitive cell, in our DFT code, 3 runs (64 to 408 atoms): 11 to 31 s each on one H100.", "HSE06 electron–phonon couplings with the band edges in our DFT code, 2 runs (216 to 408 atoms): 307 to 474 s each on one H100.", "DD-r²SCAN in our DFT code: both charges' relaxations, the points of both curves, and the searches for lower electronic states (216 atoms): 410 s on one H100.", "DD-r²SCAN relaxation of the perfect supercell, and band edges in the primitive cell, in our DFT code (216 atoms): 17 s on one H100.", "HISS in our DFT code: both charges' relaxations, the points of both curves, and the searches for lower electronic states (216 atoms): 476 s on one H100.", "HISS relaxation of the perfect supercell, and band edges in the primitive cell, in our DFT code (216 atoms): 32 s on one H100.", "r²SCAN in our DFT code: both charges' relaxations, the points of both curves, and the searches for lower electronic states (216 atoms): 3,042 s on 32 vCPUs (Intel Xeon).", "r²SCAN relaxation of the perfect supercell, and band edges in the primitive cell, in our DFT code (216 atoms): 42 s on 32 vCPUs (AMD EPYC)."]}